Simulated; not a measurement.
{"formula": "Co3Sn4", "space_group": "C2/m", "property": "shifts of the vibrations at Γ with pressure", "method": {"name": "harmonic modes at Γ, from force constants by displacements in r²SCAN, in cells with 2% less and more volume, with the shape and atoms relaxed, in the same magnetic order", "program": "The DFT code, with our own scripts for the modes and their slopes", "known_error": "In our only test on a metal, Sb, the slope was nearly twice the measured one, while in 14 insulators without moments, half of 62 measured slopes, all under 10 cm⁻¹ per GPa, were met within 0.4."}, "notes": ["A Grüneisen parameter is −d ln ν/d ln V, and a slope is that times the frequency over the bulk modulus, both at zero pressure and 0 K.", "In our tests, two codes' Grüneisen parameters differed by up to 0.15 for lines above 170 cm⁻¹, and mostly by up to 0.4 for those from 90 to 150, and none under 90 was compared. For a line near 90 cm⁻¹ that pressure softens fast, they were −5.9 and −4.4.", "In our tests on 20 non-magnetic metals in r²SCAN, 1.5 times the k-points along each axis changed the highest line's Grüneisen parameter by 3% or less in 18, and by 10 and 14% in the other two.", "The cell's angles change too, so the axes' changes needn't add up to the volume's.", "The k-points can move a metal's low modes far: in our tests a denser mesh raised one by half in one metal, and made a large imaginary one real in another.", "Wavevectors q are in the reciprocal axes of the conventional cell.", "The values leave out spin–orbit coupling.", "The remaining notes are on the crystal's structure and ground state.", "r²SCAN puts the magnetic metals Cr, Fe and Co too low in energy beside many of their compounds, so one that has been made can seem unstable, most of all where that element is among its competing phases. r²SCAN puts grey tin, the reference for Sn, about 0.1 eV per atom too far below white tin, the metal (against the real difference in Mehl et al., arXiv:2010.07168). So a metal's formation energy can be about 0.1 eV too high for each Sn atom, as our fit to measured intermetallics also finds, with a wide scatter. That changes its energy above the hull only where elemental Sn is a competing phase.", "r²SCAN can give a metal moments that are too large, or that the real one lacks, and can choose the wrong order."], "caution": "Some of these results are doubtful; see the notes after them.", "values": {"highest_mode_slope_cm-1_per_GPa": 3.6, "highest_mode_gruneisen_parameter": 1.35, "least_gruneisen_parameter_of_modes_from_50_cm-1": null, "modes": [{"frequency_cm-1": 65, "symmetry": "Bg", "allowed_in": "Raman", "gruneisen_parameter": null, "slope_cm-1_per_GPa": null, "kinetic_energy_and_motion": "Sn 61%, Co 39%"}, {"frequency_cm-1": 88, "symmetry": "Bu", "allowed_in": "infrared", "gruneisen_parameter": 0.9, "slope_cm-1_per_GPa": 0.8, "kinetic_energy_and_motion": "Sn 78%, Co 22%"}, {"frequency_cm-1": 97, "symmetry": "Au", "allowed_in": "infrared", "gruneisen_parameter": 1.9, "slope_cm-1_per_GPa": 1.9, "kinetic_energy_and_motion": "Sn 90%"}, {"frequency_cm-1": 106, "symmetry": "Bu", "allowed_in": "infrared", "gruneisen_parameter": 1.5, "slope_cm-1_per_GPa": 1.6, "kinetic_energy_and_motion": "Sn 86%"}, {"frequency_cm-1": 112, "symmetry": "Ag", "allowed_in": "Raman", "gruneisen_parameter": 1.8, "slope_cm-1_per_GPa": 2.1, "kinetic_energy_and_motion": "Sn 87%"}, {"frequency_cm-1": 127, "symmetry": "Bg", "allowed_in": "Raman", "gruneisen_parameter": 1.5, "slope_cm-1_per_GPa": 1.9, "kinetic_energy_and_motion": "Sn 96%"}, {"frequency_cm-1": 136, "symmetry": "Ag", "allowed_in": "Raman", "gruneisen_parameter": 2.1, "slope_cm-1_per_GPa": 3.0, "kinetic_energy_and_motion": "Sn 96%"}, {"frequency_cm-1": 144, "symmetry": "Au", "allowed_in": "infrared", "gruneisen_parameter": 2.8, "slope_cm-1_per_GPa": 4.1, "kinetic_energy_and_motion": "Co 87%"}, {"frequency_cm-1": 149, "symmetry": "Ag", "allowed_in": "Raman", "gruneisen_parameter": 1.2, "slope_cm-1_per_GPa": 1.8, "kinetic_energy_and_motion": "Sn 71%, Co 29%"}, {"frequency_cm-1": 160, "symmetry": "Ag", "allowed_in": "Raman", "gruneisen_parameter": 1.5, "slope_cm-1_per_GPa": 2.5, "kinetic_energy_and_motion": "Sn 99%"}, {"frequency_cm-1": 166, "symmetry": "Bu", "allowed_in": "infrared", "gruneisen_parameter": 1.9, "slope_cm-1_per_GPa": 3.3, "kinetic_energy_and_motion": "Co 69%, Sn 31%"}, {"frequency_cm-1": 176, "symmetry": "Bg", "allowed_in": "Raman", "gruneisen_parameter": null, "slope_cm-1_per_GPa": null, "kinetic_energy_and_motion": "Co 56%, Sn 44%"}, {"frequency_cm-1": 177, "symmetry": "Ag", "allowed_in": "Raman", "gruneisen_parameter": 1.75, "slope_cm-1_per_GPa": 3.2, "kinetic_energy_and_motion": "Co 79%, Sn 21%"}, {"frequency_cm-1": 185, "symmetry": "Bu", "allowed_in": "infrared", "gruneisen_parameter": 2.31, "slope_cm-1_per_GPa": 4.4, "kinetic_energy_and_motion": "Co 87%"}, {"frequency_cm-1": 207, "symmetry": "Bu", "allowed_in": "infrared", "gruneisen_parameter": 1.78, "slope_cm-1_per_GPa": 3.8, "kinetic_energy_and_motion": "Co 78%, Sn 22%"}, {"frequency_cm-1": 212, "symmetry": "Ag", "allowed_in": "Raman", "gruneisen_parameter": 3.12, "slope_cm-1_per_GPa": 6.8, "kinetic_energy_and_motion": "Co 74%, Sn 26%"}, {"frequency_cm-1": 239, "symmetry": "Au", "allowed_in": "infrared", "gruneisen_parameter": 1.73, "slope_cm-1_per_GPa": 4.2, "kinetic_energy_and_motion": "Co 77%, Sn 23%"}, {"frequency_cm-1": 263, "symmetry": "Bu", "allowed_in": "infrared", "gruneisen_parameter": 1.35, "slope_cm-1_per_GPa": 3.6, "kinetic_energy_and_motion": "Co 76%, Sn 24%"}], "bulk_modulus_GPa": 97, "percent_change_of_axes_for_1_percent_of_volume": {"a": 0.35, "b": 0.25, "c": 0.35}}, "structure": {"cell": {"a": 12.385, "b": 3.99, "c": 5.271, "beta": 105.34}, "sites": [["Co", "2a", 0, 0, 0], ["Co", "4i", 0.2205, 0, 0.3632], ["Sn", "4i", 0.1692, 0, 0.8276], ["Sn", "4i", 0.4346, 0, 0.6961]], "relaxed_in": "r²SCAN", "starting_structure": "a calculated one from the Alexandria database"}, "ground_state": {"method": "r²SCAN", "program": "dft", "energy_above_hull_meV_per_atom": 70, "magnetic_order": "antiferromagnetic"}, "notes_on_the_results": {"notes": ["In frozen waves, with the same functional and other k-points, the mode nearest to the one at 65 cm⁻¹ lies at 87, so that frequency is doubtful.", "The lines at 65 and 176 cm⁻¹ move too unevenly on the two sides to have a single slope. Squeezing and stretching give Grüneisen parameters of −69.06 and −27.49 at 65 cm⁻¹; −3.28 and −0.41 at 176 cm⁻¹. Any other figure for such a line is the mean of the two sides', and counts as no value.", "If it's really a metal, free electrons largely hide the infrared lines.", "Its harmonic spectrum, by frozen waves, has a mode of 539i cm⁻¹ at q = (1/4, 1/4, 0). Harmonic force constants are symmetric, but those from this crystal's frozen waves depart from that by up to 4.6 eV/Å², where under 0.01 is usual. So the waves' forces are unsound, perhaps because the electrons didn't keep one state as the atoms moved, and they don't show whether the crystal would distort. The same may have spoilt the numbers here. r²SCAN can invent an imaginary mode in a magnetic metal: in our test it gave a stable ferromagnet (hcp Co) a large one, in two programs."]}, "run_times": {"this_property": ["r²SCAN relaxation in a fixed cell, 7 runs (14 atoms, 400 k-points, spin-polarised): from 47 s (2 steps) to 81 s (4 steps) on 16 vCPUs (AMD EPYC), summing to 7.6 min.", "r²SCAN finite-difference Γ-point phonons with their ground state, 3 runs (14 atoms, 400 k-points, spin-polarised): 2.0 to 2.8 h each on 16 vCPUs (Intel Xeon), summing to 7.0 h.", "Together these used 114 vCPU-hours."]}}